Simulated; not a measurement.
{"formula": "Ca3GeBr8", "space_group": "R-3m", "property": "relaxed structure and formation energy", "method": {"name": "r²SCAN+rVV10", "program": "dft", "known_error": "On layered crystals in our tests, it missed measured formation enthalpies by 0.08 eV per atom and volumes by 1.9% on average. Its competing phases and elements may have used any of our builds. Put on one zero, their energies agreed within 0.13 meV per atom in nine of ten, but about one magnetic run in fifty ended in another state."}, "notes": ["A learned potential took the relaxation's first steps, and DFT finished it. No distortion of lower symmetry was looked for, except any that an order of spins or orbitals brings, so the crystal may be unstable against one.", "The hull is built from a list of measured and predicted phases of these elements, in the same method. Most of those were relaxed by a learned potential and then loosely by DFT, which in a few left the potential's cell as it was.", "A label such as Br1 counts that element's sites, in the structure's order.", "The formation energy is relative to fcc Ca, diamond Ge and solid Br₂.", "The gap of a halide in r²SCAN+rVV10 is typically 25 to 35% too narrow, by our tests."], "structure": {"cell": {"a": 8.355, "c": 18.749}, "sites": [["Ca", "9d", 0.5, 0, 0.5], ["Ge", "3b", 0, 0, 0.5], ["Br", "6c", 0, 0, 0.2502], ["Br", "18h", 0.163, 0.837, 0.5831]], "relaxed_in": "r²SCAN+rVV10", "before_relaxation": {"source": "a calculated one from the Alexandria database", "space_group": "C2/m", "cell": {"a": 14.695, "b": 8.489, "c": 8.583, "beta": 125.7}, "sites": [["Ca", "2a", 0, 0, 0], ["Ca", "4e", 0.25, 0.25, 0], ["Ge", "2b", 0, 0.5, 0], ["Br", "4i", 0.2436, 0, 0.2257], ["Br", "4i", 0.2605, 0, 0.776], ["Br", "8j", 0.0052, 0.2554, 0.7761]]}}, "values": {"formation_energy_eV_per_atom": -1.86, "energy_above_hull_meV_per_atom": 5, "cohesive_energy_eV_per_atom": 3.74, "band_gap_eV": 3.48, "gap_is_direct": false, "least_direct_gap_eV": 3.79, "density_g_per_cm3": 3.66, "volume_Å3_per_atom": 31.49, "magnetic_order": "none", "dimensions_of_bonding": 2, "is_polar": false, "nearest_neighbours_Å": {"Ge–Br": 2.83, "Ca–Br": 2.88}, "neighbours": {"Ca": "6 Br (2 at 2.88 and 4 at 2.89 Å) [CaBr₆ octahedron, angles 85 to 95°]", "Ge": "6 Br at 2.83 Å [GeBr₆ octahedron]", "Br1": "3 Ca at 2.88 Å", "Br2": "1 Ge at 2.83 Å and 2 Ca at 2.89 Å"}, "lowest_mixture_of_other_formulas": [{"formula": "CaBr2", "space_group": "R-3m", "share_of_atoms": 0.75, "formation_energy_eV_per_atom": -2.298, "structure_is_from": "Alexandria"}, {"formula": "GeBr2", "space_group": "P2_1/c", "share_of_atoms": 0.25, "formation_energy_eV_per_atom": -0.563, "structure_is_from": "the Materials Project"}], "energy_above_that_mixture_meV_per_atom": 5}, "notes_on_the_results": {"notes": ["The crystal's relaxation began in space group C2/m with 12 atoms in the primitive cell, and ended within 0.03 Å of the higher symmetry of space group R-3m.", "Through its 6 Br, Ca shares edges with 4 Ca and 2 Ge. Through its 6 Br, Ge shares edges with 6 Ca.", "The strongest bonds, judged by their lengths, form layers, and the shortest contact between those is Br–Br at 3.92 Å.", "The CaBr₂ in the mixture lies 7 meV per atom below a measured form, which is in space group Pnnm (COD 4031227).", "No other structure of this formula was found to lie lower.", "No moments survive from a start with parallel spins.", "The band gap is indirect, from the zone-boundary point k = (0, 0.5, 1) to the zone-boundary point k = (0, 0, 1.5). The least direct gap lies at the zone-boundary point k = (0.5, 0, 0.5). Here k is in the reciprocal axes of the conventional cell."]}, "run_times": {"relaxation_and_ground_state": ["The learned potential PET-MAD, first guess at the structure, which DFT may not use (12 atoms): 13 s on 4 vCPUs (Intel Xeon).", "r²SCAN+rVV10 single point (12 atoms, 24 k-points, spin-polarised): 18 s on 4 vCPUs (AMD EPYC).", "r²SCAN+rVV10 relaxation, 2 runs (12 atoms): 6 s (105 k-points, 2 steps) and 16 s (24 k-points, 6 steps) on 16 vCPUs (AMD EPYC).", "r²SCAN+rVV10 single point with band energies, 3 runs (12 atoms, 24 k-points): from 6 s (bands at 79 k-points) to 9 s (bands at 77 k-points) on 16 vCPUs (AMD EPYC), summing to 21 s.", "r²SCAN+rVV10 single point with band energies (12 atoms, 24 k-points, bands at 17 k-points): 14 s on 4 vCPUs (Intel Xeon).", "Together these used 14 vCPU-minutes."]}}